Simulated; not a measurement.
{"material": "amorphous SiO₂/largely crystalline HfO₂ with an oxide layer of 50% Dy and 50% La", "family": "dipole layers between amorphous silica and largely crystalline hafnia", "design": {"dopant": "La", "codopant": "Dy", "share": 50}, "added_cations_1e14_per_cm2": {"Dy": 3.63, "La": 3.63}, "method": "Learned potentials made this structure. NEP89 quenched the two films, and PET-MAD relaxed them, and then, with every mass set to 25 u, melted the middle of the stack at 5000 K, held it at 3200 K for 4.5 ps, cooled it to 1400 K in 9 ps and then to 100 K, and relaxed it. r²SCAN in our DFT code at 500 eV (PAW, Γ point, dipole correction) then relaxed it for up to 12 steps, towards 0.12 eV/Å. Atoms tagged 0 stayed where the potentials put them, and those tagged 2 moved as one body. The undoped stacks' and crystalline oxides' values were calculated beforehand in our DFT code, with the same PAW files. A threshold shift is the vacuum step of a blank, which is the same stack with a layer of HfO₂, less this stack's. The learned potential is poor for open 4f shells, so it melted Y in place of Dy, and only the DFT relaxation tells the two apart. There Dy is trivalent, with its 4f electrons held in the core, so their levels are left out of the gap.", "check_against_measurements": "This method missed its check: for six elements, differences between mean shifts were 0.32 V off, where 0.25 was allowed and predicting no change gives 0.44. That supports a large change's direction, and not its size. The other quantities are unchecked. Measured with Dy alone, in other stacks: about −0.25 V from a 1 nm cap, of which an unknown share reached the interface (Van Elshocht et al., Journal of Vacuum Science and Technology B 27, 209, 2009).", "limits": "There is no silicon channel, gate metal or fixed charge, and the layer was put at the interface by hand. The potentials have no explicit long-range electrostatics. PET-MAD's energies favour large dipoles more than r²SCAN's do, so it probably exaggerates differences between layers. The slab's free faces can set its gap. The melt's height is fixed by an assumed volume for each oxide, which the added thickness mostly repeats.", "note": "This is one small glass. Its step scatters from glass to glass by 0.6 to 1.2 V, depending on the layer, so only the mean of many is a prediction. A state's shares are as our DFT code divides it among the atoms, and another division would give other shares.", "caution": "Some of these results are doubtful; see the notes after them.", "zero_of_the_shifts": "The blank only adds HfO₂ to HfO₂, which should shift nothing, yet its vacuum step lies 0.26 ± 0.05 V from that of the stack with no layer, for an unknown cause. So the zero of these shifts is unsure by about that much, and those from the blank were mostly more negative than the measured ones.", "threshold_shift_of_all_cells_V": {"mean": -0.479, "standard_error": 0.073, "cells": 128, "mean_from_the_stack_with_no_layer": -0.215}, "r2SCAN": {"vacuum_step_hafnia_less_silica_eV": -0.483, "slab_gap_eV": 3.303, "highest_filled_state_shares": {"O": 0.94, "Si": 0.02, "Hf": 0.01, "La": 0.02, "Dy": 0.01}, "lowest_empty_state_shares": {"O": 0.03, "Si": 0.0, "Hf": 0.0, "La": 0.96, "Dy": 0.0}, "threshold_shift_V": -0.251, "largest_force_left_eV_per_angstrom": 0.945, "dopants": {"Dy": {"effective_coordination_number": 6.24, "oxygen_bond_angstrom": 2.311, "share_of_its_oxygens_on_Si": 0.42, "share_of_its_oxygens_on_Hf": 0.62}, "La": {"effective_coordination_number": 5.0, "oxygen_bond_angstrom": 2.447, "share_of_its_oxygens_on_Si": 1.0, "share_of_its_oxygens_on_Hf": 0.11}}, "Si_O_Si_bridges": 37, "oxygens_on_one_Si": 22, "O_O_bonds": 0}, "structure_from_the_learned_potentials": {"cell_angstrom": [10.5, 10.5, 30.0], "elements": "O O Si O O O O O O O Si O O O Si Si O O Si Si O O Si Si O O Si O Si Si O Si Si Si Si Si O Si Si O Si O Si O O O O O Si O O O O O O Si O O O O O O O Si O O Si O O O O O O Hf Hf Hf O O O Hf O O O O O Hf O O O Hf Hf Hf O O O Hf O O O O O Hf O O O O O O O Hf O O O O Hf O Hf O O Hf Hf O O O Hf O O O O O Hf O Hf Hf Hf Hf O Hf O O O Hf O Hf O O O La O O O O O La O La O Dy Dy Dy La O Dy O", "tags": "10100010110100101111011010000011100011111111101011110000100000100001011122112221211122111112122221211212212122121111121221112222222111121112222111111111111111111111", "positions_angstrom": [[8.43, 8.974, 10.295], [10.096, 2.97, 6.419], [1.267, 7.409, 16.089], [10.276, 7.886, 8.542], [8.275, 9.634, 7.898], [0.673, 5.413, 7.66], [8.335, 5.053, 10.728], [6.567, 9.819, 5.754], [1.254, 6.165, 10.036], [0.2, 8.599, 15.845], [7.968, 6.648, 6.768], [7.482, 2.786, 13.237], [10.433, 0.871, 7.963], [6.603, 4.826, 8.76], [3.449, 3.112, 15.632], [10.237, 1.318, 6.408], [1.754, 0.041, 13.712], [6.619, 8.996, 15.051], [7.344, 2.33, 11.712], [1.679, 4.967, 11.057], [8.426, 7.992, 5.912], [3.5, 1.415, 11.395], [8.647, 2.597, 14.442], [3.906, 7.888, 8.318], [4.369, 8.263, 9.853], [9.047, 0.356, 5.784], [1.273, 0.52, 8.794], [5.052, 3.951, 6.938], [8.095, 9.594, 6.286], [8.754, 8.41, 8.85], [8.494, 7.313, 14.373], [5.15, 7.716, 11.196], [3.199, 2.423, 10.144], [2.573, 0.771, 6.254], [4.541, 2.48, 7.389], [5.128, 10.182, 6.419], [2.432, 4.242, 15.074], [7.66, 9.679, 11.541], [7.106, 7.376, 15.21], [1.938, 5.573, 12.489], [6.716, 4.941, 10.373], [8.848, 9.692, 12.61], [1.997, 0.748, 15.252], [2.887, 3.98, 10.587], [2.342, 7.434, 17.294], [2.347, 10.496, 7.69], [2.044, 7.23, 14.652], [4.578, 6.407, 8.169], [9.415, 3.864, 10.394], [0.289, 4.056, 11.218], [5.853, 6.206, 10.989], [8.846, 2.446, 11.003], [7.896, 7.128, 8.337], [5.435, 1.147, 7.101], [3.135, 2.264, 6.593], [9.962, 4.317, 7.381], [6.362, 3.445, 10.999], [4.354, 2.448, 8.995], [2.32, 7.533, 8.079], [6.473, 6.124, 6.41], [8.878, 5.3, 6.658], [1.109, 0.936, 5.574], [4.122, 7.887, 12.422], [0.96, 6.769, 8.554], [9.624, 3.639, 8.828], [4.681, 8.892, 7.304], [5.628, 5.337, 7.561], [1.806, 1.953, 9.431], [3.78, 10.468, 5.495], [6.284, 8.824, 11.661], [10.288, 0.406, 20.684], [0.924, 10.172, 10.113], [5.753, 5.661, 22.495], [7.008, 2.159, 24.076], [8.432, 3.892, 19.105], [6.016, 2.119, 20.384], [8.476, 5.664, 22.681], [5.753, 2.16, 22.494], [5.716, 0.411, 24.451], [3.329, 7.637, 18.98], [5.714, 7.416, 24.45], [0.823, 1.654, 15.808], [7.323, 9.197, 18.876], [4.845, 9.046, 18.487], [0.461, 3.912, 24.442], [9.592, 7.412, 22.969], [10.002, 2.525, 18.658], [9.849, 7.336, 20.832], [7.029, 3.981, 20.536], [6.441, 9.578, 17.016], [6.281, 2.808, 17.01], [7.01, 9.158, 24.076], [7.213, 0.438, 20.657], [3.228, 2.162, 22.69], [5.756, 9.157, 22.493], [9.59, 3.912, 22.968], [0.462, 0.411, 24.443], [7.102, 4.482, 17.759], [8.478, 9.161, 22.682], [4.53, 3.845, 20.889], [5.5, 0.792, 16.894], [4.34, 7.414, 22.98], [7.388, 2.101, 18.734], [8.157, 7.41, 24.499], [2.902, 3.912, 24.502], [4.668, 7.533, 20.811], [5.714, 3.914, 24.451], [1.85, 7.139, 20.275], [8.155, 3.912, 24.495], [1.752, 9.161, 24.076], [9.763, 3.924, 20.841], [0.46, 7.412, 24.443], [4.977, 3.593, 15.637], [1.85, 3.997, 20.827], [5.686, 5.62, 20.394], [1.511, 4.752, 18.519], [0.653, 2.332, 20.398], [0.504, 5.656, 22.486], [2.894, 2.849, 17.147], [1.754, 5.66, 24.075], [7.009, 5.662, 24.076], [2.337, 9.446, 19.374], [4.668, 0.403, 20.692], [4.215, 5.67, 18.979], [9.591, 0.413, 22.97], [3.225, 9.164, 22.69], [2.901, 0.412, 24.505], [3.226, 5.663, 22.689], [0.5, 2.16, 22.488], [8.157, 0.41, 24.498], [4.342, 0.413, 22.982], [2.3, 1.873, 19.475], [8.531, 7.41, 18.662], [0.668, 8.933, 20.348], [5.925, 9.327, 20.381], [4.342, 3.914, 22.979], [9.936, 8.891, 18.776], [3.181, 3.778, 19.221], [7.135, 6.884, 19.944], [0.502, 9.157, 22.488], [8.474, 2.161, 22.682], [1.754, 2.161, 24.074], [2.9, 7.412, 24.503], [0.581, 5.555, 20.262], [7.814, 2.463, 15.798], [7.49, 7.479, 16.853], [5.903, 6.432, 14.824], [3.967, 10.378, 12.992], [9.41, 1.242, 13.967], [2.746, 10.276, 16.268], [9.68, 3.855, 14.544], [9.522, 5.629, 18.778], [0.378, 5.985, 16.11], [10.394, 5.944, 13.889], [3.307, 1.734, 14.698], [0.219, 0.732, 12.045], [8.232, 10.384, 16.801], [9.082, 9.649, 14.966], [3.513, 0.542, 18.193], [8.804, 0.409, 18.907], [3.803, 5.989, 14.039], [4.876, 2.55, 18.727], [0.744, 3.759, 16.667], [6.998, 0.738, 11.47]]}, "structure_after_r2SCAN": {"cell_angstrom": [10.5, 10.5, 30.0], "elements": "O O Si O O O O O O O Si O O O Si Si O O Si Si O O Si Si O O Si O Si Si O Si Si Si Si Si O Si Si O Si O Si O O O O O Si O O O O O O Si O O O O O O O Si O O Si O O O O O O Hf Hf Hf O O O Hf O O O O O Hf O O O Hf Hf Hf O O O Hf O O O O O Hf O O O O O O O Hf O O O O Hf O Hf O O Hf Hf O O O Hf O O O O O Hf O Hf Hf Hf Hf O Hf O O O Hf O Hf O O O La O O O O O La O La O Dy Dy Dy La O Dy O", "tags": "10100010110100101111011010000011100011111111101011110000100000100001011122112221211122111112122221211212212122121111121221112222222111121112222111111111111111111111", "positions_angstrom": [[8.378, 8.956, 10.281], [10.096, 2.97, 6.419], [1.233, 7.532, 15.801], [10.276, 7.886, 8.542], [8.275, 9.634, 7.898], [0.673, 5.413, 7.66], [8.344, 5.129, 10.701], [6.567, 9.819, 5.754], [1.247, 6.156, 10.029], [0.351, 8.868, 15.883], [7.968, 6.648, 6.768], [7.34, 2.874, 13.196], [10.433, 0.871, 7.963], [6.603, 4.826, 8.76], [3.189, 3.205, 15.35], [10.237, 1.318, 6.408], [1.462, 0.028, 13.571], [6.108, 8.923, 14.708], [7.266, 2.395, 11.67], [1.715, 4.947, 11.024], [8.426, 7.992, 5.912], [3.485, 1.366, 11.402], [8.552, 2.783, 14.339], [3.906, 7.888, 8.318], [4.358, 8.286, 9.84], [9.047, 0.356, 5.784], [1.273, 0.52, 8.794], [5.052, 3.951, 6.938], [8.095, 9.594, 6.286], [8.754, 8.41, 8.85], [8.496, 7.691, 14.118], [5.163, 7.772, 11.177], [3.216, 2.372, 10.166], [2.573, 0.771, 6.254], [4.541, 2.48, 7.389], [5.128, 10.182, 6.419], [2.18, 4.385, 14.912], [7.63, 9.782, 11.476], [7.032, 7.478, 14.819], [2.029, 5.555, 12.435], [6.714, 5.009, 10.363], [8.85, 9.913, 12.487], [1.842, 0.748, 15.037], [2.887, 3.945, 10.542], [2.548, 7.332, 16.735], [2.347, 10.496, 7.69], [1.792, 7.431, 14.257], [4.578, 6.407, 8.169], [9.397, 3.92, 10.385], [0.287, 4.07, 11.201], [5.88, 6.29, 10.939], [8.781, 2.535, 10.993], [7.896, 7.128, 8.337], [5.435, 1.147, 7.101], [3.135, 2.264, 6.593], [9.962, 4.317, 7.381], [6.315, 3.533, 10.972], [4.354, 2.448, 8.995], [2.32, 7.533, 8.079], [6.473, 6.124, 6.41], [8.878, 5.3, 6.658], [1.109, 0.936, 5.574], [4.126, 7.894, 12.403], [0.96, 6.769, 8.554], [9.624, 3.639, 8.828], [4.681, 8.892, 7.304], [5.628, 5.337, 7.561], [1.796, 1.939, 9.446], [3.78, 10.468, 5.495], [6.258, 8.915, 11.635], [10.148, 0.382, 20.239], [0.89, 10.148, 10.074], [5.604, 5.623, 22.05], [6.858, 2.121, 23.632], [8.26, 3.866, 18.808], [5.883, 2.032, 20.006], [8.327, 5.625, 22.237], [5.604, 2.122, 22.05], [5.566, 0.372, 24.006], [3.236, 7.617, 18.599], [5.565, 7.378, 24.006], [0.642, 1.411, 15.856], [7.205, 9.239, 18.411], [4.731, 9.067, 18.065], [0.312, 3.874, 23.998], [9.443, 7.373, 22.525], [9.843, 2.534, 18.269], [9.678, 7.312, 20.36], [6.956, 3.876, 20.325], [6.279, 9.635, 16.591], [6.023, 2.9, 16.75], [6.861, 9.12, 23.632], [7.102, 0.4, 20.228], [3.079, 2.124, 22.246], [5.607, 9.118, 22.048], [9.441, 3.873, 22.524], [0.312, 0.373, 23.999], [6.555, 4.636, 17.907], [8.328, 9.122, 22.238], [4.403, 3.838, 20.441], [5.415, 0.915, 16.466], [4.191, 7.376, 22.536], [7.226, 2.136, 18.344], [8.008, 7.372, 24.055], [2.753, 3.874, 24.058], [4.484, 7.519, 20.34], [5.565, 3.876, 24.007], [1.676, 7.134, 19.801], [8.006, 3.873, 24.05], [1.604, 9.122, 23.632], [9.614, 3.908, 20.411], [0.311, 7.373, 23.999], [4.724, 3.696, 15.356], [1.684, 3.983, 20.419], [5.636, 5.488, 19.822], [1.336, 4.795, 18.142], [0.506, 2.297, 19.98], [0.355, 5.617, 22.042], [2.694, 2.846, 16.853], [1.605, 5.621, 23.63], [6.86, 5.623, 23.631], [2.166, 9.413, 18.861], [4.54, 0.344, 20.241], [4.024, 5.626, 18.561], [9.442, 0.374, 22.526], [3.076, 9.126, 22.246], [2.752, 0.374, 24.061], [3.077, 5.625, 22.244], [0.351, 2.121, 22.044], [8.008, 0.372, 24.053], [4.193, 0.374, 22.537], [2.164, 1.828, 19.128], [8.368, 7.442, 18.303], [0.525, 8.926, 19.9], [5.838, 9.219, 19.94], [4.193, 3.876, 22.535], [9.762, 8.901, 18.375], [3.009, 3.776, 18.853], [6.919, 7.062, 19.614], [0.354, 9.119, 22.044], [8.325, 2.122, 22.238], [1.606, 2.123, 23.63], [2.751, 7.374, 24.059], [0.407, 5.554, 19.842], [7.771, 2.815, 15.755], [7.338, 7.54, 16.472], [6.079, 6.294, 14.333], [3.886, 10.207, 13.142], [9.367, 1.485, 13.84], [2.998, 10.281, 15.694], [9.613, 4.021, 14.413], [9.274, 5.59, 18.35], [0.245, 6.192, 15.856], [10.346, 6.085, 13.621], [2.923, 1.918, 14.364], [0.243, 0.949, 11.854], [8.073, 10.444, 16.328], [9.369, 9.875, 14.754], [3.404, 0.534, 17.852], [8.669, 0.428, 18.463], [3.738, 6.136, 14.122], [4.692, 2.479, 18.366], [0.49, 3.804, 16.394], [6.942, 0.821, 11.364]]}, "notes_on_the_results": {"known_limit": "Where our DFT code holds a lanthanide's 4f shell in the core, it uses pslibrary's PAW files with an added f projector. That projector was set by agreement with VASP, so a repeat in VASP isn't wholly independent. "}, "run_times": ["melt and quench of 2 cells with the learned potential PET-MAD, 64 runs (164 atoms): 2,774 to 5,912 s each on 4 vCPUs (AMD EPYC, Intel Xeon).", "r²SCAN relaxation in our DFT code, 128 runs (164 atoms): 111 to 2,070 s each on 16 vCPUs (AMD EPYC, Intel Xeon).", "HSE06 single point in our DFT code, 4 runs (164 atoms): 469 to 1,177 s each on 16 vCPUs (AMD EPYC, Intel Xeon)."]}